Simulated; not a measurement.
{"formula": "La4Al3Si", "space_group": "Pmm2", "property": "phonon-limited electrical resistivity", "method": {"name": "An attempt at harmonic phonons and their coupling to each spin's electrons by linear response in PBEsol, without spin–orbit coupling", "program": "dft", "known_error": "It leaves out magnons and disorder of the spins, and in our tests it gave 0.24 to 0.79 times the measured resistivities of seven magnets that are ordered at 300 K, and Fe's current a polarisation of 21%, against 77% measured in a film (arXiv:2412.20531)."}, "notes": ["It's in PBEsol since we don't run r²SCAN's linear response on magnets.", "The remaining notes are on the crystal's structure and ground state.", "r²SCAN can give a metal moments that are too large, or that the real one lacks, and can choose the wrong order."], "structure": {"cell": {"a": 4.249, "b": 4.643, "c": 11.692}, "sites": [["La", "1a", 0, 0, 0], ["La", "1b", 0, 0.5, 0.4991], ["La", "1c", 0.5, 0, 0.278], ["La", "1d", 0.5, 0.5, 0.7889], ["Al", "1a", 0, 0, 0.709], ["Al", "1b", 0, 0.5, 0.2012], ["Al", "1c", 0.5, 0, 0.5755], ["Si", "1d", 0.5, 0.5, 0.0737]], "relaxed_in": "r²SCAN", "starting_structure": "a calculated one from the Alexandria database"}, "values": {"resistivity_300K_microohm_cm": null}, "ground_state": {"method": "r²SCAN", "program": "dft", "energy_above_hull_meV_per_atom": 33, "magnetic_order": "antiferromagnetic"}, "notes_on_the_results": {"notes": ["No value is given. PBEsol loses its moments, so the response would be of another state than the ground state's. Either state may be the real one."]}, "run_times": {"this_property": ["PBEsol single point (16 atoms, 24 k-points, spin-polarised): 22 s on 4 vCPUs (Intel Xeon).", "PBEsol single point, 2 runs (16 atoms, 252 k-points): 17 s and 40 s (spin-polarised) on 16 vCPUs (Intel Xeon).", "PBEsol relaxation (16 atoms, 84 k-points, 6 steps): 30 s on 16 vCPUs (Intel Xeon).", "Together these used 25 vCPU-minutes."]}}